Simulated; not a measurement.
{"formula": "LaNiRhSnAs", "space_group": "P4/nmm", "property": "orbital make-up of the electronic states", "method": {"name": "r²SCAN, with Löwdin's projections of the states", "program": "our DFT code", "known_error": "In our tests on 61 crystals, our DFT code and VASP agreed within 0.05 eV on a centre and 1 point on a share nine times in ten, but another choice of orbitals often changes a share by 10 to 60% of itself, and typically moves a centre by 0.1 eV, or by 0.3 for an early metal's d and 0.7 for a metal's p."}, "notes": ["Our DFT code projects the states on free atoms' orbitals, made orthogonal by Löwdin's method, and our own script averages over energy, so counts and shares are approximate.", "A shell's centre is the mean energy of the middle 80% of its filled states, over all its element's atoms, and its marks are the means around their 10% and 90% points. Its count includes its share of the bonds, so a formally empty shell has one too.", "Energies are from the Fermi level, and states are counted down to −12 eV, or −17 for La 5d, Sn 5s, Sn 5p, As 4s and As 4p. A shell may have gaps between its marks, so its centre is a mean and needn't be a level. Weight in a distant band can pull a mark far out, and the centre too.", "Densities of states are of both spins, and are converged to about 5%, except beside narrow peaks and in dips. Those at the Fermi level are averaged over about 0.1 eV, so beside a steep edge they take in its tail.", "The rest of the states lies in shells that aren't named, such as most elements' outer s, or in no orbital, as between the atoms. Most metals' empty p shells aren't projected on, so their neighbours' counts and shares take in part of that weight.", "The d shell of La is wide enough to take in part of the neighbours' states, so its weight in the filled states and at the Fermi level can be too high.", "The f shell of La is empty in the free atom, so its count is mixed in from other states, and its weight in the filled states and at the Fermi level depends much on the projection.", "These states are calculated without spin–orbit coupling, which would split Sn 5p."], "values": {"filled_shells": {"La 5d": {"electrons_per_atom": 2.2, "centre_eV": -2.81, "lower_mark_eV": null, "upper_mark_eV": -0.4}, "La 4f": {"electrons_per_atom": 0.2, "centre_eV": -1.89, "lower_mark_eV": -5.0, "upper_mark_eV": -0.3}, "Ni 3d": {"electrons_per_atom": 8.8, "centre_eV": -2.11, "lower_mark_eV": -3.8, "upper_mark_eV": -1.0}, "Rh 4d": {"electrons_per_atom": 8.4, "centre_eV": -2.42, "lower_mark_eV": -3.9, "upper_mark_eV": -1.2}, "Sn 5s": {"electrons_per_atom": 1.3, "centre_eV": -7.9, "lower_mark_eV": -8.6, "upper_mark_eV": -4.3}, "Sn 5p": {"electrons_per_atom": 2.7, "centre_eV": -2.89, "lower_mark_eV": -4.5, "upper_mark_eV": -0.7}, "As 4s": {"electrons_per_atom": 1.6, "centre_eV": -11.45, "lower_mark_eV": -12.8, "upper_mark_eV": -6.4}, "As 4p": {"electrons_per_atom": 3.6, "centre_eV": -3.85, "lower_mark_eV": -6.2, "upper_mark_eV": -1.1}}, "states_at_the_fermi_level_per_eV_per_atom": 0.74, "mean_states_per_eV_per_atom_in_ranges_from_the_fermi_level": {"−1.5 to 0 eV": 0.72, "−0.3 to 0 eV": 0.54, "0 to 0.3 eV": 0.47, "0 to 1.5 eV": 0.51}, "shares_at_the_fermi_level_percent": {"Ni 3d": 23, "La 5d": 23, "Rh 4d": 18, "As 4p": 12, "Sn 5p": 12, "La 4f": 3, "As 4s": 2, "Sn 5s": 1, "the rest": 6}, "states_at_the_fermi_level_per_eV_per_atom_of_its_element": {"La 5d": 0.86, "La 4f": 0.1, "Ni 3d": 0.87, "Rh 4d": 0.65, "Sn 5s": 0.042, "Sn 5p": 0.44, "As 4s": 0.08, "As 4p": 0.45}}, "structure": {"origin_choice": 2, "cell": {"a": 4.43, "c": 9.918}, "sites": [["La", "2c", 0.25, 0.25, 0.2681], ["Ni", "2c", 0.25, 0.25, 0.594], ["Rh", "2a", 0.75, 0.25, 0], ["Sn", "2c", 0.25, 0.25, 0.8566], ["As", "2b", 0.75, 0.25, 0.5]], "relaxed_in": "r²SCAN", "starting_structure": "a calculated one from the Open Quantum Materials Database"}, "ground_state": {"method": "r²SCAN", "program": "our DFT code", "energy_above_hull_meV_per_atom": 76, "magnetic_order": "none"}, "notes_on_the_results": {"notes": ["Part of La 5d lies far down, among the s bands, which pull its lower mark down to −8.2 eV, so that isn't given as a value.", "Within 1.5 eV of the Fermi level the density of states, per eV and atom and averaged over about 0.1 eV, is highest (1.34) at the lower end of that range. Within 1.5 eV of the Fermi level it is lowest (0.28) at +0.35 eV."]}, "run_times": {"this_property": ["Our DFT code, r²SCAN single point with density of states (10 atoms, 256 k-points, 1,575-point k-mesh for the density of states): 15 s on 16 vCPUs (AMD EPYC)."]}}